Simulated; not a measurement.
{"formula": "BaCrC", "space_group": "P4/nmm", "property": "orbital make-up of the electronic states", "method": {"name": "r²SCAN+rVV10, with Löwdin's projections of the states", "program": "our DFT code", "known_error": "In our tests on 61 crystals, our DFT code and VASP agreed within 0.05 eV on a centre and 1 point on a share nine times in ten, but another choice of orbitals often changes a share by 10 to 60% of itself, and typically moves a centre by 0.1 eV, or by 0.3 for an early metal's d and 0.7 for a metal's p."}, "notes": ["Our DFT code projects the states on free atoms' orbitals, made orthogonal by Löwdin's method, and our own script averages over energy, so counts and shares are approximate.", "A shell's centre is the mean energy of the middle 80% of its filled states, over all its element's atoms, and its marks are the means around their 10% and 90% points. Its count includes its share of the bonds, so a formally empty shell has one too.", "Energies are from the Fermi level, and states are counted down to −17 eV. A shell may have gaps between its marks, so its centre is a mean and needn't be a level. Weight in a distant band can pull a mark far out, and the centre too.", "Densities of states are of both spins, and are converged to about 5%, except beside narrow peaks and in dips. Those at the Fermi level are averaged over about 0.1 eV, so beside a steep edge they take in its tail.", "The rest of the states lies in shells that aren't named, such as most elements' outer s, or in no orbital, as between the atoms. Most metals' empty p shells aren't projected on, so their neighbours' counts and shares take in part of that weight.", "The empty d shell of Ba is projected on for the shares, and not for the counts.", "The d shell of Ba is wide enough to take in part of the neighbours' states, so its weight at the Fermi level can be too high.", "These states are calculated without spin–orbit coupling, which would split Ba 5p.", "The remaining notes are on the crystal's structure and ground state.", "r²SCAN puts the magnetic metals Cr, Fe and Co too low in energy beside many of their compounds, so one that has been made can seem unstable, most of all where that element is among its competing phases.", "r²SCAN+rVV10 can give a metal moments that are too large, or that the real one lacks, and can choose the wrong order."], "structure": {"origin_choice": 2, "cell": {"a": 3.739, "c": 9.508}, "sites": [["Ba", "2c", 0.25, 0.25, 0.2908], ["Cr", "2a", 0.75, 0.25, 0], ["C", "2c", 0.25, 0.25, 0.9188]], "relaxed_in": "r²SCAN+rVV10", "starting_structure": "a guess, made by putting other elements into a known structure and scaling its cell"}, "values": {"filled_shells": {"Ba 5p": {"electrons_per_atom": 6.0, "centre_eV": -14.48, "lower_mark_eV": -15.0, "upper_mark_eV": -13.9}, "Cr 3d": {"electrons_per_atom": 5.0, "centre_eV": -2.55, "lower_mark_eV": -6.4, "upper_mark_eV": -0.5}, "C 2p": {"electrons_per_atom": 3.5, "centre_eV": -3.6, "lower_mark_eV": -5.0, "upper_mark_eV": -2.4}}, "states_at_the_fermi_level_per_eV_per_atom": 0.44, "mean_states_per_eV_per_atom_in_ranges_from_the_fermi_level": {"−1.5 to 0 eV": 0.67, "−0.3 to 0 eV": 0.5, "0 to 0.3 eV": 0.54, "0 to 1.5 eV": 0.8}, "shares_at_the_fermi_level_percent": {"Cr 3d": 51, "Ba 5d": 33, "C 2p": 8, "the rest": 8}, "states_at_the_fermi_level_per_eV_per_atom_of_its_element": {"Ba 5d": 0.43, "Cr 3d": 0.67, "C 2p": 0.11}}, "ground_state": {"method": "r²SCAN+rVV10", "program": "our DFT code", "energy_above_hull_meV_per_atom": 111, "magnetic_order": "antiferromagnetic"}, "notes_on_the_results": {"notes": ["Within 1.5 eV of the Fermi level the density of states, per eV and atom and averaged over about 0.1 eV, is highest (1.14) at +1.20 eV. Within 1.5 eV of the Fermi level it is lowest (0.38) at +0.05 eV."]}, "run_times": {"this_property": ["Our DFT code, r²SCAN+rVV10 single point with density of states, 2 runs (12 atoms, 300 k-points, 1,296-point k-mesh for the density of states, spin-polarised): 43 to 51 s each on 16 vCPUs (AMD EPYC).", "Of these, the runs added for the analysis of the shells (methods run: r²SCAN+rVV10) used 14 vCPU-minutes.", "Of these, the runs added for the analysis of the Fermi level (methods run: r²SCAN+rVV10) used 11 vCPU-minutes.", "A calculation may also rest on runs that weren't added for it."]}}